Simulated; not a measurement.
{"formula": "Mg4Ga3", "space_group": "P-3", "property": "plasma frequency and Fermi velocity", "method": {"name": "r²SCAN", "program": "The DFT code and BoltzTraP2 26.3.1", "known_error": "In our tests on 28 metals, its plasma frequencies missed the measured ones by 13% in the median and were mostly too high, most of all in the magnets Fe and FeSn, at 1.7 and 2.6 times the measured."}, "notes": ["BoltzTraP2 interpolated the bands from 5558 irreducible k-points. The sums over the Fermi surface are at 300 K, without spin–orbit coupling. The plasma frequency is Drude's, unscreened. All electrons are taken to have one mean free path λ, which isn't calculated. Correlations that make electrons heavier are left out."], "structure": {"cell": {"a": 11.686, "c": 3.464}, "sites": [["Mg", "6g", 0.0148, 0.2333, 0.2508], ["Mg", "6g", 0.119, 0.4996, 0.7542], ["Ga", "1a", 0, 0, 0], ["Ga", "2d", "1/3", "2/3", 0.2583], ["Ga", "6g", 0.1436, 0.7163, 0.2541]], "relaxed_in": "r²SCAN", "starting_structure": "a calculated one from the Alexandria database"}, "values": {"plasma_frequency_eV": 5.04, "rms_fermi_velocity_1e5_m_per_s": 8.15, "resistivity_times_mean_free_path_1e-16_ohm_m2": 17.5, "lowest_plasma_frequency_eV": 3.6, "highest_plasma_frequency_eV": 7.09, "resistivity_times_mean_free_path_along_best_axis_1e-16_ohm_m2": 10.3, "resistivity_times_mean_free_path_along_worst_axis_1e-16_ohm_m2": 27.1}, "ground_state": {"method": "r²SCAN", "program": "dft", "energy_above_hull_meV_per_atom": 39, "magnetic_order": "none"}, "notes_on_the_results": {"notes": ["The plasma frequency is 3.60 eV in the ab plane and 7.09 along c, with a root mean square of 5.04. On their own k-mesh, these sums have 0.29 states per eV and atom at the Fermi level.", "The resistivity times λ is 27.1 × 10⁻¹⁶ Ω m² in the ab plane and 10.3 along c, with a harmonic mean of 17.5."]}, "run_times": {"this_property": ["r²SCAN single point with band energies, 15 runs (21 atoms, 144 k-points): from 11 s (bands at 40 k-points) to 4.0 min (bands at 1,389 k-points) on 16 vCPUs (Intel Xeon), summing to 29 min.", "BoltzTraP2, band interpolation and Boltzmann transport, 5 runs (21 atoms, 12 bands): from 8 s (40 irreducible k-points) to 25 s (1,868 irreducible k-points) on 4 vCPUs (AMD EPYC), summing to 65 s.", "BoltzTraP2, band interpolation and Boltzmann transport (21 atoms, 12 bands, 5,558 irreducible k-points): 1.8 min on 32 vCPUs (AMD EPYC).", "Together these used 8.7 vCPU-hours."]}}